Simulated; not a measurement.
{"formula": "NdIr2", "space_group": "Fd-3m", "property": "relaxed structure and ground state", "method": {"name": "PBE0", "program": "our DFT code", "in_general": "The crystal is relaxed with density functional theory in our DFT code, a plane-wave PAW code, using PBE0, a hybrid functional with a quarter of exact exchange, with spin. DFT starts from a learned potential's guess (PET-MAD or PET-OMat) where that lies near the starting structure, and from the starting structure too where the guess goes far. A few collinear magnetic orders are tried wherever a moment survives, and the relaxation keeps the starting symmetry unless such an order lowers it. All this is at 0 K, for perfectly ordered crystals, without zero-point energy, spin–orbit coupling, a Hubbard U or long-range dispersion forces. Here r²SCAN relaxes each crystal first and searches its magnetic orders. PBE0 then relaxes it again on a coarser k-mesh, and its energy is corrected to the usual mesh by the change that r²SCAN shows between the two. In HSE06, where we tested it, that leaves an error of about 2 meV per atom in an insulator, and up to 20 in a metal. Where both functionals give a crystal no moments and a gap of over 0.15 eV, and r²SCAN shows that the coarser mesh displaces its structure, that is corrected in the same way.", "caveats": ["Holding 4f in the core can leave false steps in formation energy against La and Lu, which keep it in the valence. We haven't measured them in PBE0. A frozen 4f shell overstates the lanthanides' contraction. In our r²SCAN tests against measured cells, insulators' volumes were typically 2% too large with Pr or Nd and 1 to 2% too small with Dy to Tm, against 0.5% too large with Y, La or Lu.", "Our PAW files hold the 4f electrons of Nd in the core, as those of a trivalent ion, so its 4f moments and levels are left out unless a method treats that shell by name."]}, "notes": ["Nd is calculated as trivalent, with its 4f electrons held in the core, so their moment and levels are left out. Its PAW file is pslibrary's, regenerated by Quantum ESPRESSO 7.5's atomic code with an added f projector that was set by agreement with VASP.", "Holding 4f in the core can leave false steps in formation energy against La and Lu, which keep it in the valence. We haven't measured them in PBE0. A frozen 4f shell overstates the lanthanides' contraction. In our r²SCAN tests against measured cells, insulators' volumes were typically 2% too large with Pr or Nd and 1 to 2% too small with Dy to Tm, against 0.5% too large with Y, La or Lu.", "PBE0 began from r²SCAN's result, and ran on a coarser k-mesh. Its energy is corrected to the usual mesh by the change that r²SCAN shows between the two, which in a metal leaves it uncertain by 5 to 20 meV per atom."], "structure": {"origin_choice": 2, "cell": {"a": 7.624}, "sites": [["Nd", "8a", 0.125, 0.125, 0.125], ["Ir", "16d", 0.5, 0.5, 0.5]], "relaxed_in": "PBE0", "starting_structure": "a measured one from the Crystallography Open Database", "before_relaxation": {"space_group": "Fd-3m", "origin_choice": 2, "cell": {"a": 7.605}, "sites": [["Nd", "8a", 0.125, 0.125, 0.125], ["Ir", "16d", 0.5, 0.5, 0.5]]}}, "values": {"volume_Å3_per_atom": 18.46, "density_g_per_cm3": 15.85, "formation_energy_eV_per_atom": -0.803, "band_gap_eV": 0.0, "magnetic_order_without_4f_moments": "none"}, "measured": ["Measured at an unlisted temperature: a = 7.605 Å (Lawrence et al., Physical Review B 29, 568, 1984; COD 1538594). The relaxed volume is 0.8% larger."], "notes_on_the_results": {"notes": ["Relaxed NdIr₂: space group Fd-3m, 6 atoms in the primitive cell, 18.46 Å³ per atom, 15.85 g/cm³", "Neighbours: Nd has 12 Ir at 3.16 Å and 4 Nd at 3.30 Å. Ir has 6 Ir at 2.70 Å and 6 Nd at 3.16 Å [icosahedron].", "Formation energy: −0.803 eV per atom, from double hcp Nd (space group P6_3/mmc) and fcc Ir (space group Fm-3m).", "Magnetism: no moments. Nd's 4f moment is left out, since its 4f electrons are held in the core. No lower state with moments came from a search in r²SCAN, or from a start with high spins in PBE0.", "r²SCAN had relaxed the crystal to 18.64 Å³ per atom.", "Band gap (PBE0): none, so it is a metal."]}, "run_times": {"this_calculation": ["Our DFT code, r²SCAN single point, 7 runs (6 atoms): from 3 s (5×5×5 k-mesh) to 5 s (7×7×7 k-mesh, spin-polarised, light settings) on 4 vCPUs (AMD EPYC), summing to 30 s.", "Our DFT code, r²SCAN relaxation (6 atoms, 7×7×7 k-mesh, 4 steps): 5 s on 4 vCPUs (AMD EPYC).", "Our DFT code, PBE0 single point, 3 runs (6 atoms, 5×5×5 k-mesh): from 22 s to 72 s (spin-polarised) on 16 vCPUs, summing to 2.7 min.", "Our DFT code, PBE0 relaxation (6 atoms, 5×5×5 k-mesh, 4 steps): 60 s on 16 vCPUs (AMD EPYC).", "Together these used 61 vCPU-minutes."]}}